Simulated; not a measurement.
{"material": "amorphous Ge₃₄Sb₃₁Te₃₅", "family": "selector and phase-change alloys", "design": {"base": "Ge", "second": "Te", "second_percent": 35, "third": "Sb", "third_percent": 31, "fourth": null, "fourth_percent": 0}, "nominal_atomic_percent": {"Ge": 34.0, "Sb": 31.0, "Te": 35.0}, "method": "One cell of this glass, which learned potentials quenched from the melt and DFT then relaxed. One cell's values scatter about the glass's. The melts were cooled under a load, which was chosen to bring six trial glasses near their measured densities. So fast a quench leaves more disorder than a real glass has, and the composition may really crystallise or unmix. The cells were relaxed in r²SCAN+rVV10 at one k-point, without spin, first by VASP and then more tightly by our DFT code, which moved this cell's atoms by up to 0.10 Å. The density, the neighbours, the spectrum and HSE06's levels are our DFT code's, of the cells as it left them. The moduli, the formation energy and any dielectric constant are VASP's, of the cells as VASP had left them. A cell counts as relaxed if no force is over 0.15 eV/Å. A learned potential proposes how the ions follow a strain or a field, and directions in which it slides are pinned. That can leave one cell's modulus a fifth too high. The moduli are Voigt's averages, an upper bound. Neighbours are counted within 0.4 Å of the sum of their covalent radii but not across four-membered rings, and their means are over the atoms. The mean bond length averages each kind of bond's median. The formation energy is from the elements' crystals and molecules, whose runs had their own cutoff and k-meshes, with no correction. The electrons' responses are plain r²SCAN's. The spectrum is our DFT code's, of independent electrons on a 2×2×2 mesh, with the empty bands raised by HSE06's shift. Tauc's line is fitted where α is 100,000 to 400,000 per cm. The index is at 1550 nm, from that spectrum alone. The index leaves out the defects' absorption, below the Tauc gap or under 0.25 eV in r²SCAN. A nearly gapless cell's index can be a fifth from the others'. In plain r²SCAN this cell's gap is 0.29 eV at Γ, but it has none on the spectrum's mesh, so a gap at Γ overstates its band gap.", "check_against_measurements": {"summary": "Against measurements on chalcogenide films and glasses, this method's mean error, and its root-mean-square error in a change, were: density 3% low and 4% (32 cases, and 1 with no value); Young's modulus 14% low and 20% (32 cases); index 7% high and 11% (18 cases); dielectric constant κ 4% high and 24% (8 cases, and 2 with no value); Tauc gap 22% low and 29% (27 cases). Over amorphous materials of all sorts, they were 1% high and 2% for 50 bond lengths, and 1% high and 13% for 53 coordination numbers. Between like materials the Tauc gap did no better than predicting no change. There were too few cases to judge dielectric constant κ. No formation energy or thermal conductivity was compared. The check didn't have our DFT code's relaxation, spectra and levels, so the errors with those are untested.", "properties": {"density": {"bar": "met", "least_change_taken_as_resolved": "10%"}, "Young's modulus": {"bar": "missed, with an error in a change of 20%, against a bar of 13% and 44% for predicting no change", "least_change_taken_as_resolved": "22%"}, "refractive index": {"bar": "missed, with an error in a change of 11%, against a bar of 3.5% and 22% for predicting no change", "least_change_taken_as_resolved": "13%"}, "mean bond length": {"bar": "missed, with an error in a change of 2.7% among films, against a bar of 2% and 22% for predicting no change", "least_change_taken_as_resolved": "4%"}, "mean coordination number": {"bar": "missed, with an error in a change of 13% (15% among films), against a bar of 10% and 69% for predicting no change", "least_change_taken_as_resolved": "17%"}}, "failed": {"Tauc gap, between like materials": "an error in a change of 29%, against a bar of 9% and 24% for predicting no change"}}, "atoms_in_the_cell": {"Ge": 33, "Sb": 30, "Te": 34}, "density_g_per_cm3": 5.749, "youngs_modulus_gpa": null, "mean_coordination": 3.155, "mean_bond_length_angstrom": 2.735, "formation_energy_ev_per_atom": 0.086, "refractive_index": 5.345, "bulk_modulus_gpa": null, "shear_modulus_gpa": null, "hse06_gap_between_levels_at_gamma_ev": 0.423, "failures": ["It gave no response to a field. As VASP had left it, its gap in r²SCAN is under 0.25 eV, which is too narrow for a finite field."], "structure_from_the_learned_potential": {"cubic_cell_side_angstrom": 14.335, "positions_angstrom": {"Ge": [[9.207, 1.74, 8.874], [3.494, 2.385, 8.455], [3.886, 10.723, 8.476], [2.32, 13.368, 13.671], [3.032, 12.829, 9.414], [3.947, 13.065, 3.391], [4.767, 3.452, 13.578], [0.683, 12.952, 1.417], [3.963, 13.075, 11.66], [1.33, 7.59, 1.357], [12.998, 11.451, 1.351], [0.608, 12.754, 9.636], [10.989, 2.404, 12.398], [6.94, 0.835, 3.925], [9.46, 9.01, 1.287], [7.259, 12.492, 8.525], [3.475, 0.087, 7.684], [0.017, 7.336, 13.399], [1.354, 2.932, 9.581], [9.494, 3.064, 5.365], [0.061, 9.657, 12.531], [0.317, 10.33, 10.194], [0.999, 2.074, 11.916], [4.364, 10.095, 6.111], [12.091, 0.257, 3.717], [5.745, 0.455, 11.496], [4.014, 4.497, 11.353], [5.712, 13.739, 6.974], [13.853, 5.73, 11.601], [9.587, 6.826, 4.177], [5.435, 12.123, 5.093], [10.357, 6.537, 12.68], [3.097, 5.091, 3.348]], "Sb": [[13.087, 5.795, 3.961], [1.491, 12.242, 3.887], [8.785, 9.341, 3.823], [6.643, 6.727, 12.885], [13.591, 13.948, 7.537], [8.343, 8.16, 7.636], [10.99, 7.443, 6.339], [11.167, 1.976, 1.833], [1.593, 5.554, 9.846], [11.652, 7.656, 0.513], [7.582, 5.391, 7.735], [1.526, 0.246, 5.836], [4.573, 8.847, 13.18], [8.293, 10.742, 14.007], [7.621, 13.139, 1.217], [10.825, 5.476, 2.21], [9.602, 11.996, 7.275], [3.932, 6.415, 7.375], [6.299, 10.154, 9.422], [1.198, 3.174, 5.73], [6.056, 9.559, 1.26], [7.841, 12.599, 4.072], [1.586, 6.535, 5.699], [4.045, 3.729, 6.222], [5.97, 7.953, 5.746], [2.057, 9.378, 4.851], [5.854, 11.244, 12.025], [12.745, 9.43, 8.586], [13.631, 2.58, 7.989], [11.339, 10.058, 4.957]], "Te": [[11.699, 6.535, 10.436], [8.357, 2.492, 2.484], [7.69, 7.058, 1.321], [2.599, 6.504, 13.486], [3.739, 7.768, 3.007], [10.856, 12.46, 2.4], [2.001, 10.54, 14.029], [10.985, 11.484, 9.664], [14.171, 1.01, 2.149], [4.829, 12.379, 0.992], [6.624, 1.553, 13.676], [0.061, 13.905, 12.051], [12.17, 10.812, 13.281], [14.037, 6.389, 7.79], [10.151, 4.239, 7.857], [12.23, 3.196, 4.782], [5.112, 4.642, 1.523], [5.615, 2.641, 9.985], [11.54, 1.283, 10.151], [10.302, 0.372, 6.738], [4.406, 1.276, 3.211], [13.356, 3.523, 13.101], [8.651, 8.294, 11.733], [5.498, 6.408, 10.26], [7.646, 5.17, 4.804], [2.536, 2.092, 14.06], [6.828, 1.737, 6.416], [10.69, 0.319, 13.905], [8.042, 13.742, 10.704], [0.0, 10.881, 6.719], [2.496, 8.962, 9.771], [9.082, 4.196, 12.801], [13.261, 9.231, 2.902], [0.707, 4.989, 1.966]]}}, "structure_relaxed_by_dft": {"cubic_cell_side_angstrom": 14.424, "positions_angstrom": {"Ge": [[9.328, 1.703, 8.891], [3.588, 2.372, 8.586], [4.018, 10.766, 8.627], [2.34, 13.351, 13.731], [3.123, 12.911, 9.488], [4.064, 13.197, 3.64], [4.74, 3.591, 13.676], [0.789, 13.057, 1.547], [4.05, 13.194, 11.775], [1.31, 7.835, 1.326], [13.22, 11.415, 1.394], [0.674, 12.89, 9.712], [11.104, 2.371, 12.457], [6.987, 0.923, 3.899], [9.432, 8.985, 1.194], [7.323, 12.635, 8.741], [3.586, 0.087, 7.726], [14.319, 7.318, 13.339], [1.412, 2.906, 9.655], [9.628, 3.06, 5.406], [0.061, 9.686, 12.555], [0.325, 10.434, 10.222], [0.971, 1.988, 11.945], [4.428, 10.176, 6.224], [12.184, 0.086, 3.659], [5.858, 0.514, 11.652], [4.047, 4.592, 11.334], [5.849, 13.821, 7.066], [13.871, 5.716, 11.531], [9.609, 6.907, 4.155], [5.64, 12.173, 5.217], [10.461, 6.504, 12.735], [2.904, 5.283, 3.337]], "Sb": [[13.07, 5.84, 4.0], [1.577, 12.46, 4.151], [8.786, 9.404, 3.724], [6.686, 6.682, 12.873], [13.789, 14.194, 7.621], [8.339, 8.147, 7.666], [10.964, 7.598, 6.37], [11.257, 1.89, 1.835], [1.621, 5.53, 9.924], [11.757, 7.664, 0.474], [7.678, 5.349, 7.757], [1.619, 0.399, 5.932], [4.591, 8.777, 13.192], [8.344, 10.884, 13.988], [7.404, 13.187, 1.125], [10.88, 5.547, 2.203], [9.581, 12.031, 7.401], [3.821, 6.53, 7.464], [6.432, 10.255, 9.607], [1.339, 3.431, 5.644], [6.071, 9.518, 1.202], [7.923, 12.818, 3.998], [1.436, 6.599, 5.756], [4.096, 3.831, 6.427], [5.935, 7.974, 5.821], [2.034, 9.59, 4.98], [5.862, 11.216, 12.209], [12.79, 9.487, 8.668], [13.857, 2.743, 7.921], [11.323, 10.165, 4.892]], "Te": [[11.693, 6.57, 10.423], [8.449, 2.521, 2.443], [7.643, 7.014, 1.306], [2.383, 6.358, 13.636], [3.587, 7.985, 2.893], [10.971, 12.425, 2.227], [2.012, 10.509, 14.072], [11.006, 11.52, 9.767], [14.285, 1.044, 2.11], [4.668, 12.339, 1.206], [6.597, 1.663, 13.881], [0.037, 13.921, 12.147], [12.336, 10.922, 13.409], [14.088, 6.499, 7.918], [10.244, 4.198, 7.876], [12.285, 3.182, 4.7], [4.973, 4.545, 1.715], [5.728, 2.673, 10.09], [11.69, 1.331, 10.15], [10.447, 0.237, 6.803], [4.442, 1.297, 3.165], [13.476, 3.539, 13.114], [8.746, 8.285, 11.856], [5.486, 6.522, 10.221], [7.765, 5.104, 4.828], [2.604, 1.978, 13.998], [6.992, 1.666, 6.432], [10.78, 0.25, 13.982], [8.173, 13.869, 10.912], [14.324, 10.982, 6.803], [2.527, 9.073, 9.931], [9.157, 4.172, 12.746], [13.379, 9.172, 2.965], [0.533, 5.202, 1.935]]}}, "structure_as_vasp_had_left_it": {"cubic_cell_side_angstrom": 14.432, "positions_angstrom": {"Ge": [[9.286, 1.679, 8.971], [3.585, 2.363, 8.578], [4.002, 10.757, 8.6], [2.351, 13.371, 13.742], [3.119, 12.902, 9.486], [4.07, 13.226, 3.613], [4.746, 3.563, 13.668], [0.776, 13.114, 1.539], [4.059, 13.216, 11.767], [1.318, 7.81, 1.333], [13.249, 11.433, 1.392], [0.666, 12.891, 9.721], [11.11, 2.382, 12.488], [6.993, 0.94, 3.894], [9.458, 9.027, 1.208], [7.328, 12.592, 8.708], [3.583, 0.069, 7.721], [14.33, 7.327, 13.353], [1.405, 2.893, 9.654], [9.626, 3.093, 5.496], [0.065, 9.7, 12.58], [0.328, 10.433, 10.238], [0.978, 1.982, 11.955], [4.416, 10.175, 6.192], [12.163, 0.102, 3.712], [5.889, 0.508, 11.608], [4.054, 4.573, 11.331], [5.847, 13.814, 7.058], [13.887, 5.72, 11.541], [9.617, 6.921, 4.155], [5.632, 12.181, 5.194], [10.47, 6.525, 12.745], [2.896, 5.217, 3.337]], "Sb": [[13.073, 5.89, 4.015], [1.583, 12.47, 4.123], [8.797, 9.432, 3.745], [6.703, 6.687, 12.895], [13.768, 14.18, 7.622], [8.352, 8.183, 7.658], [10.989, 7.599, 6.377], [11.243, 1.909, 1.875], [1.631, 5.522, 9.927], [11.777, 7.683, 0.476], [7.637, 5.388, 7.775], [1.601, 0.375, 5.933], [4.592, 8.778, 13.217], [8.323, 10.892, 13.985], [7.442, 13.226, 1.116], [10.892, 5.555, 2.203], [9.609, 12.015, 7.374], [3.84, 6.53, 7.464], [6.414, 10.217, 9.584], [1.325, 3.391, 5.62], [6.079, 9.547, 1.218], [7.933, 12.835, 4.0], [1.455, 6.603, 5.747], [4.091, 3.821, 6.411], [5.951, 7.984, 5.794], [2.02, 9.577, 4.945], [5.854, 11.214, 12.188], [12.82, 9.46, 8.663], [13.847, 2.733, 7.915], [11.351, 10.181, 4.903]], "Te": [[11.709, 6.587, 10.431], [8.433, 2.554, 2.436], [7.668, 7.045, 1.312], [2.39, 6.356, 13.632], [3.594, 7.927, 2.908], [10.998, 12.439, 2.254], [2.014, 10.512, 14.11], [11.021, 11.496, 9.753], [14.276, 1.079, 2.174], [4.693, 12.383, 1.178], [6.63, 1.653, 13.844], [0.029, 13.928, 12.159], [12.341, 10.944, 13.418], [14.106, 6.476, 7.913], [10.2, 4.216, 7.963], [12.257, 3.23, 4.743], [4.987, 4.561, 1.682], [5.75, 2.685, 10.054], [11.681, 1.327, 10.178], [10.437, 0.25, 6.859], [4.442, 1.324, 3.149], [13.499, 3.542, 13.129], [8.754, 8.298, 11.847], [5.485, 6.532, 10.244], [7.773, 5.118, 4.837], [2.599, 1.972, 14.03], [6.992, 1.663, 6.44], [10.795, 0.26, 14.022], [8.196, 13.816, 10.885], [14.356, 10.977, 6.805], [2.535, 9.074, 9.958], [9.155, 4.194, 12.755], [13.401, 9.167, 2.961], [0.509, 5.187, 1.945]]}}, "notes_on_the_results": {"why_null": "Values of youngs_modulus_gpa, bulk_modulus_gpa and shear_modulus_gpa that aren't known to be sound are left out."}, "run_times": ["melt and quench on a learned NEP in LAMMPS, and an anneal on PET-MAD-S 1.6, 6 runs (97 to 103 atoms): 1,307 to 1,435 s each on 4 vCPUs (AMD EPYC).", "r²SCAN+rVV10 relaxation in our DFT code, 6 runs (97 to 103 atoms): 100 to 261 s each on 8 vCPUs (AMD EPYC).", "r²SCAN optical spectrum and HSE06 levels in our DFT code, 6 runs (97 to 103 atoms): 104 to 193 s each on 16 vCPUs (AMD EPYC)."]}